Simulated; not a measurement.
{"formula": "Cs2Ag2SeS", "space_group": "P2_1/m", "property": "electric field gradients and quadrupole couplings", "method": {"name": "r²SCAN+rVV10", "program": "dft", "known_error": "In our tests on 74 crystals, 83 quadrupole couplings of various elements lay typically 10% from the measured ones, and within 25% four times in five, though small ones can be far off."}, "notes": ["The gradients are for atoms at rest. Vzz is the tensor's principal value of largest size. A coupling is the size of eQVzz/h, for the isotope's tabulated quadrupole moment Q (Stone, IAEA, INDC(NDS)-0833, 2021). A site's number counts its element's sites in the structure's order.", "The remaining notes are on the crystal's structure and ground state.", "r²SCAN+rVV10 puts Cu's and Ag's filled d levels too high, so such a compound's gap is typically 0.6 to 1.1 eV too narrow, and can close."], "structure": {"cell": {"a": 6.712, "b": 5.957, "c": 12.027, "beta": 89.38}, "sites": [["Cs", "2e", 0.0065, 0.25, 0.6637], ["Cs", "2e", 0.4622, 0.25, 0.1528], ["Ag", "2a", 0, 0, 0], ["Ag", "2d", 0.5, 0, 0.5], ["Se", "2e", 0.7402, 0.25, 0.404], ["S", "2e", 0.7694, 0.25, 0.9203]], "relaxed_in": "r²SCAN+rVV10", "starting_structure": "a calculated one from the Open Quantum Materials Database"}, "values": {"sites": {"Cs1": {"Vzz_1e21_V_per_m2": -6.69, "asymmetry": 0.33, "isotope": "133Cs", "quadrupole_coupling_size_MHz": 0.555, "highest_NQR_line_MHz": 0.118}, "Cs2": {"Vzz_1e21_V_per_m2": -4.78, "asymmetry": 0.47, "isotope": "133Cs", "quadrupole_coupling_size_MHz": 0.396, "highest_NQR_line_MHz": 0.083}, "Ag1": {"Vzz_1e21_V_per_m2": -22.2, "asymmetry": 0.03}, "Ag2": {"Vzz_1e21_V_per_m2": -20.0, "asymmetry": 0.09}, "Se": {"Vzz_1e21_V_per_m2": -17.6, "asymmetry": 0.69}, "S": {"Vzz_1e21_V_per_m2": -8.23, "asymmetry": 0.5, "Vzz_axis": "at 90° to its shortest bond (to Ag)", "isotope": "33S", "quadrupole_coupling_size_MHz": 13.8, "highest_NQR_line_MHz": 7.19}}}, "ground_state": {"method": "r²SCAN+rVV10", "program": "dft", "energy_above_hull_meV_per_atom": 28, "magnetic_order": "none"}, "notes_on_the_results": {"notes": ["By Löwdin's projections, S's p orbital along the axis of Vzz holds 1.73 electrons, and the two across it 1.56 each on average. These counts move charge from anions to cations, so they compare only between sites with like neighbours, and to about 0.03 electron. In our tests an imbalance of under 0.2 electron followed the gradient poorly."]}, "run_times": {"this_property": ["r²SCAN+rVV10 single point with electric field gradients (12 atoms, 100 k-points): 15 s on 16 vCPUs (Intel Xeon).", "r²SCAN+rVV10 single point (12 atoms, 100 k-points): 29 s on 16 vCPUs (Intel Xeon).", "Together these used 12 vCPU-minutes."]}}